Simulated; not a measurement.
{"formula": "Ag5Au", "space_group": "P4/mmm", "property": "Bader charges", "method": {"name": "r²SCAN, with Bader's analysis of the density", "program": "our DFT code", "known_error": "In our tests on over 100 crystals, our DFT code's and VASP's mean charges of an element differed by 0.01 e in the median, and by about 0.3 e at most, in perchlorates, where our DFT code's match a calculation with all the electrons."}, "notes": ["Sites are numbered by element in the order of the structure's list, and are given only where an element's atoms differ by 0.05 e or more.", "A Bader charge is not an oxidation state: in a salt it's usually smaller, and in an alloy it also counts how the atoms share the space.", "Our own script averages the atoms' charges, and gives any maximum of the density on a bond between two like atoms of a non-metal or metalloid to those atoms.", "Electrons between the atoms, as in an electride, count as an atom's unless the density has a maximum there.", "The values leave out spin–orbit coupling."], "caution": "The crystal's structure or ground state is in some doubt; see the notes after the results.", "values": {"mean_charges_e": {"Ag": 0.05, "Au": -0.23}, "charges_of_unlike_sites_e": {"Ag1": 0.0, "Ag2": 0.11, "Ag3": 0.0}, "mean_basin_volumes_Å3": {"Ag": 17.0, "Au": 19.0}}, "structure": {"cell": {"a": 2.897, "c": 12.383}, "sites": [["Ag", "1a", 0, 0, 0], ["Ag", "2g", 0, 0, 0.3326], ["Ag", "2h", 0.5, 0.5, 0.1664], ["Au", "1d", 0.5, 0.5, 0.5]], "relaxed_in": "r²SCAN", "starting_structure": "a calculated one from the Alexandria database"}, "ground_state": {"method": "r²SCAN", "program": "our DFT code", "energy_above_hull_meV_per_atom": 15, "magnetic_order": "none"}, "notes_on_the_results": {"notes": ["The remaining notes are on the crystal's structure and ground state.", "Another structure of this formula, one from Alexandria in space group Cmmm, lies 11 meV per atom below the crystal."]}, "run_times": {"this_property": ["Our DFT code, r²SCAN single point with Bader charges (6 atoms, 864 k-points): 18 s on 4 vCPUs (Intel Xeon)."]}}